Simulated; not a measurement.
{"formula": "La2Ag4InGa3", "space_group": "P-4m2", "property": "optical response and colour of a metal", "method": {"name": "r²SCAN", "program": "dft", "known_error": "In our tests on 21 metals, its reflectance near 633 nm missed the measured one by 4 percentage points in the median, but by 19 to 28 in copper, TiN and AuAl₂, and in an earlier test by 38 in VN."}, "notes": ["The spectrum is that of independent particles, without local fields or spin–orbit coupling. The free electrons' damping isn't calculated, but taken as 0.1 eV. The transitions between bands are smeared by 0.1 eV, and their lifetimes, which would smooth peaks and dips, are left out.", "A reflectance is a flat surface's at normal incidence, and the colour is that of its mirror reflection in daylight. They and ε are means over polarisations. The film is free-standing and has that mean ε, and the sunlight is AM1.5G. The sphere is far smaller than the wavelength, and a value for a range is a mean over photon energy.", "r²SCAN puts the filled d bands of Ag too high, so any transitions from them begin too low, in a true metal by some tenths of an eV. r²SCAN misplaces the f levels of La, so the transitions from or to them are unreliable.", "The lowest plasmon is taken as the first energy at which ε₁ rises through zero with an ε₂ under 2, or under 5 if that zero is sharp. The strongest peak of energy loss can lie far higher. Over 8 eV ε₁ often grazes zero, so the plasmon can be many eV wide, and another zero could have counted. Its energy hasn't been tested against measurement."], "structure": {"cell": {"a": 4.451, "c": 11.077}, "sites": [["La", "2g", 0, 0.5, 0.2403], ["Ag", "1a", 0, 0, 0], ["Ag", "1b", 0.5, 0.5, 0], ["Ag", "2g", 0, 0.5, 0.643], ["In", "1c", 0.5, 0.5, 0.5], ["Ga", "1d", 0, 0, 0.5], ["Ga", "2g", 0, 0.5, 0.872]], "relaxed_in": "r²SCAN", "starting_structure": "a calculated one from the Alexandria database"}, "values": {"unscreened_plasma_energy_of_free_electrons_eV": 4.89, "least_unscreened_plasma_energy_over_polarisations_eV": 4.41, "polarisation_of_plasmon_and_onset": "across c", "lowest_plasmon_eV": 11.62, "interband_onset_eV": null, "reflectance_percent": {"450 nm": 45, "550 nm": 54, "633 nm": 58, "650 nm": 60}, "permittivity_at_633_nm": {"ε1": -6.6, "ε2": 13}, "interband_ε2": {"0.5 eV": 66, "0.75 eV": 39, "1 eV": 24, "1.25 eV": 24, "1.5 eV": 18, "2 eV": 13, "3 eV": 9.8, "5 eV": 6.5}, "plasmonic_quality_−ε1/ε2_at_633_nm": 0.5, "colour_CIELAB": {"L*": 78, "a*": 0, "b*": 8, "C*": 8}, "sunlight_absorbed_by_an_opaque_piece_percent": 37, "daylight_through_a_10_nm_film_percent": 35, "width_of_hyperbolic_range_eV": 0.0, "absorption_of_a_small_sphere_in_water_um2_per_um3": {"400 to 700 nm": 23, "700 to 1350 nm": 6.1}, "mean_interband_ε2_from_800_to_2500_nm": 31}, "ground_state": {"method": "r²SCAN", "program": "dft", "energy_above_hull_meV_per_atom": 59, "magnetic_order": "none"}, "notes_on_the_results": {"notes": ["The free electrons' plasma energy is 4.89 eV (5.1 across c and 4.4 along c). The plasmon is given for light polarised across c, where the crystal conducts best. With the transitions between bands, the lowest plasmon lies at 11.62 eV, where that polarisation's ε₁ rises through zero and ε₂, with the free electrons' part, is 0.90.", "For light polarised across c, the ε₂ of the transitions between bands is already over 1 at 0.3 eV, the lowest energy that is looked at, so no onset is given. A clear window, in which it stays under 1 just above the plasmon, is looked for only where the plasmon lies under 5 eV.", "At 633 nm, by axis, ε is −8.8 + 14i across c and −2.4 + 11i along c. Depending on the polarisation, it reflects 63% across c and 49% along c, a contrast of 14 points.", "The absorption of a small sphere of it in water has no strong, clear peak between 0.5 and 5 eV, but rises to 76 μm² per μm³ by 5 eV. The sphere's plasmon needs ε₁ near −3.5 and a small ε₂.", "From 2.41 eV to 3.15 eV, ε₁ is negative for one polarisation and positive for another, and that is the widest of several such stretches. But to count as hyperbolic it has to be larger in size than ε₂ in both, and no such range is 0.05 eV wide. Within that stretch it comes nearest at 2.92 eV, where ε is −2.3 + 9.8i across c and 0.91 + 11i along c."]}, "run_times": {"this_property": ["r²SCAN single point with independent-particle optics (10 atoms, 294 k-points, 147-point k-mesh for the optics, 165 bands, k·p interpolation between the k-points): 95 s on 4 vCPUs (AMD EPYC)."]}}